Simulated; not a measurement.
{"formula": "CrTiO4", "space_group": "P2/c", "property": "orbital make-up of the electronic states", "method": {"name": "r²SCAN+U (U = 1 eV on Cr and 1.4 eV on Ti), with Löwdin's projections of the states", "program": "our DFT code", "known_error": "In our tests on eleven compounds of Cr to Ni, VASP's U, which acts on other orbitals than our DFT code's, gave the d states 1 to 9 points more of the valence edge, in one made the lowest empty state another band's, and moved the d states' centre up by up to 0.4 eV and the anion's p down by up to 0.6 in the five where those were compared, while another choice of orbitals often changes a share by 10 to 60% of itself."}, "notes": ["Our DFT code projects the states on free atoms' orbitals, made orthogonal by Löwdin's method, and our own script averages over energy, so counts and shares are approximate.", "A shell's centre is the mean energy of the middle 80% of its filled states, over all its element's atoms, and its marks are the means around their 10% and 90% points. Its count includes its share of the bonds, so a formally empty shell has one too.", "What a shell has below the lowest energy that is counted, as in the 2s bands of N, O and F, is left out, so its count can be short.", "Energies are from the valence-band top, and states are counted down to −12 eV. A shell may have gaps between its marks, so its centre is a mean and needn't be a level. Weight in a distant band can pull a mark far out, and the centre too.", "The U lowers the filled states of the shell that it acts on and raises the empty ones, so these figures depend on its size.", "The shares of the highest filled and the lowest empty state are means over any states that are degenerate with them. Those within 0.3 eV can differ, since a flatter band nearby can outweigh that state.", "The rest of the states lies in shells that aren't named, such as most elements' outer s, or in no orbital, as between the atoms. Most metals' empty p shells aren't projected on, so their neighbours' counts and shares take in part of that weight.", "The remaining notes are on the crystal's structure and ground state.", "r²SCAN+U can choose the wrong magnetic order, or give one to a crystal that really has none."], "caution": "The crystal's structure or ground state is in some doubt; see the notes after the results.", "structure": {"cell": {"a": 4.447, "b": 5.384, "c": 4.93, "beta": 91.93}, "sites": [["Cr", "2e", 0, 0.1534, 0.25], ["Ti", "2f", 0.5, 0.6695, 0.25], ["O", "4g", 0.2252, 0.1177, 0.9196], ["O", "4g", 0.2679, 0.3764, 0.4094]], "relaxed_in": "r²SCAN+U (U = 1 eV on Cr and 1.4 eV on Ti)", "starting_structure": "a calculated one from the Alexandria database"}, "values": {"filled_shells": {"Cr 3d": {"electrons_per_atom": 3.9, "centre_eV": -3.42, "lower_mark_eV": -5.8, "upper_mark_eV": -0.7}, "Ti 3d": {"electrons_per_atom": 1.9, "centre_eV": -4.09, "lower_mark_eV": -5.8, "upper_mark_eV": -1.6}, "O 2p": {"electrons_per_atom": 4.9, "centre_eV": -3.49, "lower_mark_eV": -5.7, "upper_mark_eV": -1.3}}, "shares_within_0.3_eV_of_the_valence_band_top_percent": {"O 2p": 60, "Cr 3d": 34, "Ti 3d": 4, "the rest": 3}, "shares_within_0.3_eV_of_the_conduction_band_bottom_percent": {"Cr 3d": 56, "O 2p": 33, "Ti 3d": 7, "the rest": 3}, "shares_of_the_highest_filled_state_percent": {"O 2p": 66, "Cr 3d": 30, "Ti 3d": 3, "the rest": 2}, "shares_of_the_lowest_empty_state_percent": {"Cr 3d": 61, "O 2p": 27, "Ti 3d": 9, "the rest": 3}, "other_spins_edge_below_the_valence_band_top_eV": 0.9, "other_spins_edge_above_the_conduction_band_bottom_eV": 1.72, "top_and_bottom_have_opposite_spins": false}, "ground_state": {"method": "r²SCAN+U", "program": "our DFT code", "energy_above_hull_meV_per_atom": 67, "magnetic_order": "ferromagnetic"}, "notes_on_the_results": {"notes": ["The remaining notes are on the crystal's structure and ground state.", "Another structure of this formula, one from Alexandria in space group P2_1/c, lies 17 meV per atom below the crystal.", "The electrons with a U may settle in several states, and this is the lowest that a search found in this cell.", "In our tests on oxides of tetravalent or pentavalent Cr, so narrow a gap in r²SCAN with a U was typically a quarter of HSE06's. So it may be several times too narrow, though the only one that we could set against measurement was too wide."]}, "run_times": {"this_property": ["Our DFT code, r²SCAN+U single point with density of states (12 atoms, 252 k-points, 1,573-point k-mesh for the density of states, spin-polarised): 47 s on 16 vCPUs (AMD EPYC)."]}}